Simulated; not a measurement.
{"formula": "Ni6SnSi", "space_group": "P4/mmm", "property": "electric field gradients and quadrupole couplings", "method": {"name": "r²SCAN", "program": "our DFT code", "known_error": "In our tests on 74 crystals, none a known magnet or with a U, 83 quadrupole couplings lay typically 10% from the measured ones, but small ones can be far off, and in four salts with nearly degenerate d orbitals Fe's Mössbauer splittings were mostly 1.6 to 3 times too large."}, "notes": ["The gradients are for atoms at rest. Vzz is the tensor's principal value of largest size. A coupling is the size of eQVzz/h, for the isotope's tabulated quadrupole moment Q (Stone, IAEA, INDC(NDS)-0833, 2021). A site's number counts its element's sites in the structure's order.", "Spin–orbit coupling is left out, which can move the gradients at and beside Sn. In our tests it moved some heavy elements' by next to nothing, and Bi's in Bi₂Se₃ by over half.", "The gradients are those of the magnetic state, whose order, uneven filling of the orbitals or slight distortion can give a site a gradient or an asymmetry that the structure's symmetry forbids. Where it makes a site's atoms differ, the largest is given. An NQR line leaves out the hyperfine field of that order, which would split it."], "caution": "Some of these results are doubtful; see the notes after them.", "values": {"sites": {"Ni1": {"Vzz_1e21_V_per_m2": -4.03, "asymmetry": 0.0, "Vzz_axis": "along c", "isotope": "61Ni", "quadrupole_coupling_size_MHz": 15.8, "highest_NQR_line_MHz": 7.89}, "Ni2": {"Vzz_1e21_V_per_m2": -5.08, "asymmetry": 0.0, "Vzz_axis": "along c", "isotope": "61Ni", "quadrupole_coupling_size_MHz": 19.9, "highest_NQR_line_MHz": 9.94}, "Ni3": {"Vzz_1e21_V_per_m2": -4.5, "asymmetry": 0.01, "Vzz_axis": "at right angles to c", "isotope": "61Ni", "quadrupole_coupling_size_MHz": 17.6, "highest_NQR_line_MHz": 8.82}, "Sn": {"Vzz_1e21_V_per_m2": 3.54, "asymmetry": 0.0}, "Si": {"Vzz_1e21_V_per_m2": -0.62, "asymmetry": 0.0}}}, "structure": {"cell": {"a": 3.595, "c": 7.105}, "sites": [["Ni", "1a", 0, 0, 0], ["Ni", "1b", 0, 0, 0.5], ["Ni", "4i", 0, 0.5, 0.2704], ["Sn", "1c", 0.5, 0.5, 0], ["Si", "1d", 0.5, 0.5, 0.5]], "relaxed_in": "r²SCAN", "starting_structure": "a calculated one, made by putting other elements into a structure from the Materials Project or the Crystallography Open Database and relaxing it with the learned potential PET-OMat"}, "ground_state": {"method": "r²SCAN", "program": "our DFT code", "energy_above_hull_meV_per_atom": 15, "magnetic_order": "ferromagnetic", "kind_of_order_is_decided_in_this_method": false}, "notes_on_the_results": {"notes": ["By Löwdin's projections, Ni1's d orbitals hold 8.94 electrons, and dxy + dx²−y² − (dxz + dyz)/2 − dz² is −0.01, with z along the axis of Vzz; Ni2's d orbitals hold 8.86 electrons, and dxy + dx²−y² − (dxz + dyz)/2 − dz² is −0.05, with z along the axis of Vzz; Ni3's d orbitals hold 8.90 electrons, and dxy + dx²−y² − (dxz + dyz)/2 − dz² is −0.03, with z along the axis of Vzz. These counts move charge from anions to cations, so they compare only between sites with like neighbours, and to about 0.03 electron. A positive imbalance makes Vzz more positive, but uneven p orbitals, which aren't counted, often outweigh it.", "The gradient at Ni1, Ni2 and Ni3 is less sure than the known error says. In our repeats of gradients over 0.3 × 10²¹ V/m² that passed our other checks, our DFT code's and VASP's sizes differed by over a quarter at 17 of 48 sites of Ni and 12 of 44 of Ir, against 4% of all others.", "At Sn and Si, a coarser mesh of k-points may change the gradient by up to a quarter, or by 0.04 × 10²¹ V/m² where it is small.", "The remaining notes are on the crystal's structure and ground state.", "The magnetic order is undecided, since the lowest states are too close to rank with confidence. DFT often gives a metal weak moments that the real one lacks, so this one's may not be real."]}, "run_times": {"this_property": ["Our DFT code, r²SCAN single point with electric field gradients, 2 runs (8 atoms, spin-polarised): 61 s (1,944 k-points) and 71 s (4,096 k-points) on 16 vCPUs (AMD EPYC).", "Our DFT code, r²SCAN single point (8 atoms, 968 k-points, spin-polarised): 96 s on 4 vCPUs (AMD EPYC).", "Together these used 42 vCPU-minutes."]}}